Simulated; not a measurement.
{"fragment": "SiHCl2", "formula": "SiHCl2", "covered_by": "Nb*, 26 in the cell, or 16.9 a nm²", "face": "NbSi₂(10-12)", "about": "Part of a network of reactions for the thermal atomic layer deposition of NbSi2 on itself. The slab was cut from the crystal at rev-vdW-DF2's lattice (a = 4.810, c = 6.607 Å), and is 7.6 Å thick, with its lowest 52% of atoms held and Si outermost. In rev-vdW-DF2 it had the lowest surface energy, by only 1 to 3%, of 24 endings of 6 low-index faces that aren't polar, each in its smallest cell, at chemical potentials midway between those of the film's equilibria with its two neighbouring solids. In rev-vdW-DF2's tests of this slab with Cl, CO and an adatom, a finer k-mesh than the energies' moved an energy of adsorption by up to 0.006 eV (0.5%), a wider cell (where the site was the same) by 0.01 eV (1.0%), and more held layers by 0.03 eV (2.5%), where the percentages are of those energies' mean size.", "method": "Plane-wave PAW DFT in our DFT code. rev-vdW-DF2 made the structures and vibrations, from starts that learned potentials proposed, and r²SCAN+rVV10, optB88-vdW and RPBE are single points on those structures. optB88-vdW is close kin to rev-vdW-DF2, so their agreement shows little. RPBE has no dispersion, so it binds large fragments too weakly, to the slab and to each other. A star marks what is adsorbed. Energies are electronic, with no zero-point energy unless they say so. PET-MAD ran with D3 dispersion. The slab is Nb27Si60, with its lowest 45 atoms held, in a cell of 1.53 nm² by 25 Å, with a dipole correction. Its k-mesh is 2×2 shifted for structures and 3×3 shifted for energies, which are extrapolated from a Gaussian smearing of 0.2 eV. Each energy had a search for lower electronic states. rev-vdW-DF2's also tested for a magnet, and the other methods have spin only where it found one. In a bond or a structure the slab's atoms are marked (s) and the layer's (l), and z is from the slab's highest atom under the layer alone. Atoms count as bonded within 1.22 times the sum of their covalent radii plus 0.1 Å, and hollows of different stacking aren't told apart. The layer serves as the surface. Its atoms stay near their places in the lowest arrangement found in which all touch the slab, and none of the slab's moves by over about 1.8 Å. Each energy is taken against that layer alone. Whatever the equation names is added to the whole layer. Whether such a layer would form, or last at a process's temperature, isn't tested here.", "the_layer_alone_in_rev-vdW-DF2": {"copies_by_their_bonds": {"Nb to 1 Si": 9, "Nb to 1 Nb and 2 Si": 4, "Nb to 2 Nb and 5 Si": 3, "Nb to 1 Nb and 3 Si": 3, "Nb to 3 Nb and 4 Si": 3, "Nb to 2 Nb and 3 Si": 2, "Nb to 1 Nb and 1 Si": 1, "Nb to 2 Nb and 4 Si": 1}, "contacts_of_bonding_length_between_copies": {"Nb–Nb": 82}, "it_rebuilds_the_face": "It moves atoms of the slab by up to about 1.8 Å."}, "known_errors": ["Against 9 binding energies of H, O and small molecules on Ru, Rh and Ir, derived from measurements, the mean absolute error was 0.33 eV (29% of the mean size) in rev-vdW-DF2, 0.49 (43%) in r²SCAN+rVV10, 0.33 (29%) in optB88-vdW and 0.29 (25%) in RPBE. In rev-vdW-DF2, all of them were too strong. RPBE's error is mostly that of NH₃ and two alkanes, which it binds too weakly or not at all. In rev-vdW-DF2, 7 differences between them of over 0.2 eV (0.61 on average) were 25% off, and 100% had the right sign. So rev-vdW-DF2 missed our pass mark (0.2 eV and 25%, with differences under 50% off and 85% right in sign). Trends between faces are barely tested. No measured case had a halogen, a precursor or a large ligand, or was on Mo or a compound.", "That check is of clean faces. Among spectators only two values were checked, water's binding among O on Ru and CO's barrier to burning among O on Rh (with 0.44 of a layer, against the measured 0.5), and the mean absolute error was 0.18 eV (20% of the mean size) in rev-vdW-DF2, 0.33 (37%) in r²SCAN+rVV10, 0.18 (21%) in optB88-vdW and 0.27 (30%) in RPBE. These are too few for a pass.", "A lower arrangement may exist. A fragment that is no step's reactant has seldom had such a start.", "Of 161 random states and tops on covered faces, a search twice as long from another seed found one lower by over 0.1 eV for 29 (18%), by 1.12 eV at most, and only a higher one for 25. It found one for 1 of the 2 that had none.", "In 14 random cases with no spin in the narrower cells, VASP's r²SCAN+rVV10 gave the saddles' heights over their two ends within 0.008 eV of this program's on average (1.0% of their mean size), and 0.04 eV at worst."], "search": "The learned potential PET-MAD relaxed 112 starts, and then 64 changes to the lowest. Another learned potential relaxed the lowest again, with more starts. DFT relaxed 1 of the proposed structures.", "run_times": ["a search for a fragment's layers with the learned potential PET-MAD (117 atoms): 2,998 s on 16 vCPUs (AMD EPYC).", "anneals by molecular dynamics, and relaxations with a learned potential, and not DFT (113 atoms): 100 s on one shared H100.", "relaxations with a learned potential, and not DFT, 2 runs (113 to 117 atoms): 2 to 14 s each on one shared H100.", "rev-vdW-DF2 relaxation of a slab in our DFT code, 5 runs (113 to 117 atoms): 235 to 689 s each on 16 vCPUs (AMD EPYC, Intel Xeon).", "rev-vdW-DF2 single point on a slab in our DFT code, with a search for lower electronic states, 2 runs (113 atoms): 83 to 347 s each on 16 vCPUs (AMD EPYC, Intel Xeon).", "a search for a fragment's poses with the learned potential PET-MAD (117 atoms): 964 s on 16 vCPUs (AMD EPYC).", "r²SCAN+rVV10 single point on a slab in our DFT code, with a search for lower electronic states (113 atoms): 186 s on 16 vCPUs (AMD EPYC).", "optB88-vdW single point on a slab in our DFT code, with a search for lower electronic states (113 atoms): 61 s on 16 vCPUs (AMD EPYC).", "RPBE single point on a slab in our DFT code, with a search for lower electronic states (113 atoms): 59 s on 16 vCPUs (AMD EPYC)."]}